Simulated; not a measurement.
{"material": "amorphous Hf₉₀Al₅La₅ oxynitride with 50% N", "nominal_atomic_percent": {"Al": 1.95, "Hf": 35.16, "La": 1.95, "N": 30.47, "O": 30.47}, "how_its_cells_were_made": "The learned potential PET-MAD-S 1.6 cooled 6 melts of about 100 atoms (starting temperature 4400 to 4500 K) at 96 to 99 K/ps, with its pressure corrected to DFT's, to 45% of their starting temperature, and then to 300 K in a few ps. VASP, in r²SCAN+rVV10 without spin, then relaxed each glass's atoms and volume at 0 K. Springs kept the hot anions from pairing. So fast a quench leaves more disorder than a real glass has, and the composition may really crystallise or unmix.", "cell": "Number 5 of 6. One cell's values scatter about the glass's.", "atoms_in_the_cell": {"Al": 2, "Hf": 37, "La": 2, "N": 32, "O": 32}, "structure": {"method": "A learned potential's quench, last relaxed in r²SCAN+rVV10 by our DFT code.", "cubic_cell_side_angstrom": 11.093, "positions_angstrom": {"Al": [[5.98, 7.72, 1.67], [0.8, 7.54, 3.47]], "Hf": [[7.19, 0.23, 5.58], [1.84, 1.69, 7.6], [3.05, 7.4, 10.12], [6.95, 2.17, 10.13], [10.42, 9.22, 6.37], [0.52, 4.01, 3.8], [6.03, 5.82, 10.41], [10.24, 1.1, 6.11], [7.4, 4.48, 7.82], [9.06, 1.6, 1.75], [1.39, 1.77, 1.84], [3.33, 3.95, 10.27], [6.19, 5.69, 4.65], [5.57, 9.56, 10.49], [9.29, 6.45, 5.48], [3.44, 0.77, 10.16], [1.6, 6.85, 6.51], [4.88, 2.27, 7.48], [0.25, 4.42, 8.07], [8.53, 5.89, 2.46], [4.66, 6.2, 7.45], [0.31, 6.5, 0.93], [6.1, 11.03, 2.27], [5.76, 3.29, 2.36], [10.57, 1.8, 9.84], [9.24, 4.74, 10.38], [8.75, 9.4, 3.47], [3.08, 9.4, 1.73], [3.39, 4.28, 5.29], [4.25, 8.23, 4.61], [10.99, 8.13, 9.4], [8.27, 10.49, 8.86], [7.15, 8.07, 7.39], [10.95, 9.97, 1.01], [8.54, 3.38, 4.64], [8.38, 8.29, 0.04], [2.89, 9.75, 7.74]], "La": [[3.36, 5.82, 2.28], [3.4, 0.71, 4.56]], "N": [[3.67, 9.51, 9.62], [9.16, 7.83, 7.08], [4.74, 4.38, 3.79], [9.38, 4.75, 8.25], [6.51, 6.28, 8.4], [4.44, 7.73, 0.56], [4.14, 5.68, 9.48], [2.57, 8.09, 3.18], [6.94, 10.19, 3.92], [7.28, 6.59, 0.91], [7.2, 8.62, 9.54], [10.58, 8.14, 2.15], [1.24, 8.28, 10.93], [9.2, 10.66, 1.89], [7.79, 4.95, 5.82], [1.67, 10.84, 1.99], [1.04, 5.78, 2.82], [4.97, 4.33, 6.67], [9.82, 9.61, 10.26], [4.69, 2.4, 9.73], [6.77, 9.3, 1.16], [3.29, 6.38, 5.43], [9.86, 6.81, 10.43], [7.2, 10.1, 7.16], [5.74, 7.39, 5.97], [8.23, 7.28, 4.01], [3.54, 0.62, 8.02], [7.22, 4.27, 10.05], [0.15, 7.59, 5.21], [9.58, 10.5, 4.99], [2.17, 2.84, 3.5], [7.31, 4.44, 3.1]], "O": [[5.4, 7.11, 3.21], [4.48, 10.9, 0.68], [9.01, 2.74, 0.06], [2.23, 3.53, 8.57], [4.43, 9.92, 3.14], [0.97, 8.92, 7.62], [0.85, 6.34, 8.37], [7.98, 1.85, 3.45], [10.91, 1.02, 0.56], [6.88, 1.66, 1.1], [9.99, 10.81, 7.68], [10.49, 2.82, 5.11], [10.71, 2.69, 2.48], [6.48, 0.13, 9.79], [2.54, 2.32, 0.31], [2.13, 5.67, 0.14], [5.01, 1.53, 3.0], [8.35, 1.86, 6.08], [5.44, 1.16, 5.87], [9.77, 5.01, 4.05], [9.93, 5.1, 1.25], [6.77, 2.55, 8.04], [3.1, 2.47, 6.2], [1.37, 0.85, 9.46], [10.95, 2.31, 7.77], [0.0, 3.75, 10.04], [3.14, 7.6, 7.88], [1.12, 4.82, 6.08], [3.56, 9.62, 5.86], [8.7, 1.3, 9.3], [4.86, 4.35, 0.82], [1.16, 0.45, 6.14]]}}, "density": {"method": "The volume that VASP's r²SCAN+rVV10 gave after the learned potential's quench.", "known_error": "It was 4% from the measured density (root mean square) in 45 oxide glasses and dense films.", "g_per_cm3": 9.61}, "thermal_conductivity": {"method": "Calculated by the harmonic theory of Allen and Feldman, in r²SCAN+rVV10 without spin, by our plane-wave PAW DFT code. That relaxed the cell's atoms again at its volume, to 0.003 eV/Å, and found its force constants by perturbation theory, at 500 eV and Γ. They were interpolated to 4×4×4 wavevectors, with the long-ranged forces of the Born charges. A mode's diffusivity sums its couplings to the others by the heat flux, and we gave that sum's delta function a Gaussian's standard deviation of 1.1 meV, which is four spacings of the lower half of the modes. The modes have Bose–Einstein statistics, and the structure is frozen at every temperature. Anharmonicity, the long free paths of sound waves, any electrons' heat and a film's interfaces are left out.", "known_error": "It usually reads low, and it failed its check on films. For about 55 bulk oxide glasses at room temperature, it gave a median 0.8 of the measured value, and 0.65 to 1.1 for eight in ten. About a quarter of those were measured as diffusivities, which we multiplied by our own heat capacities. For 19 oxide and nitride films the median was 0.8 too, but that range was 0.5 to 1.6, and it predicted the changes between one laboratory's films no better than assuming none. In–Zn and In–Ga–Zn oxides read 0.45 to 0.75, and no oxide of Hf or Zr could be checked. Other temperatures are nearly unchecked, and the cold values can be much lower still, as Si₃N₄'s was at 100 K.", "at_300_k_w_per_m_k": 0.78, "along_x_y_and_z_at_300_k_w_per_m_k": [0.786, 0.78, 0.773], "by_temperature_w_per_m_k": {"100 K": 0.395, "150 K": 0.531, "200 K": 0.639, "250 K": 0.72, "300 K": 0.78, "400 K": 0.855, "500 K": 0.897, "600 K": 0.923}}, "dielectric_response": {"method": "Perturbation theory in r²SCAN+rVV10 by our DFT code, on a shifted 2×2×2 mesh, with the ions' part from the harmonic modes at Γ. One soft mode can dominate that part in a cell.", "known_error": "These weren't themselves checked against measurements. In 356 oxide cells both constants were a median 2% above those of a method in VASP, whose static constant erred by about 25% against measured oxides. That one was 1.6 to 1.8 times too high for five of nine films with much La or Zr, and only 0.4 to 0.6 of the four highest measured constants, those of Nb₂O₅, SrTa₂O₆, LaLuO₃ and a bismuth borate.", "electronic_dielectric_constant": 5.85, "static_dielectric_constant": 22.7, "mean_born_charges_e": {"Al": 2.73, "Hf": 4.81, "La": 4.2, "N": -3.26, "O": -2.73}}, "run_times": ["r²SCAN+rVV10 relaxation, perturbation theory with a field and Allen–Feldman sums in our DFT code (105 atoms): 815 s on 16 vCPUs (AMD EPYC)."]}